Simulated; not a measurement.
{"formula": "Cu3Au4", "space_group": "I4/mmm", "property": "relaxed structure and formation energy", "method": {"name": "r²SCAN", "program": "dft", "known_error": "On alloys and other crystals with few anions or none in our tests, it missed measured formation enthalpies by 0.05 eV per atom and volumes by 1.5% on average. Its competing phases and elements may have used any of our builds. Put on one zero, their energies agreed within 0.13 meV per atom in nine of ten, but about one magnetic run in fifty ended in another state."}, "notes": ["The values with spin–orbit coupling rest on a further run, with no atom moved. All the others leave it out.", "The hull is built from a list of measured and predicted phases of these elements, in the same method. Most of those were relaxed by a learned potential and then loosely by DFT, which in a few left the potential's cell as it was.", "In our tests the cohesive energies of 22 transition metals missed by 0.4 eV per atom on average, and a compound carries its elements' errors in proportion.", "The states at the Fermi level are averaged over about 0.1 eV.", "A label such as Cu1 counts that element's sites, in the structure's order.", "The formation energy is relative to fcc Cu and fcc Au.", "Our list of phases has no other structure of this formula, so none was compared."], "values": {"formation_energy_eV_per_atom": -0.029, "energy_above_hull_meV_per_atom": 22, "cohesive_energy_eV_per_atom": 3.65, "band_gap_eV": 0.0, "states_at_fermi_level_per_eV_per_atom": 0.28, "unenhanced_sommerfeld_coefficient_mJ_per_K2_per_mol_of_atoms": 0.66, "density_g_per_cm3": 15.52, "volume_Å3_per_atom": 14.96, "magnetic_order": "none", "formation_energy_with_spin_orbit_eV_per_atom": -0.033, "band_gap_with_spin_orbit_eV": 0.0, "states_at_fermi_level_with_spin_orbit_per_eV_per_atom": 0.29, "dimensions_of_bonding": 3, "is_polar": false, "nearest_neighbours_Å": {"Cu–Cu": 2.47, "Cu–Au": 2.65}, "neighbours": {"Cu1": "8 Au at 2.66 Å and 4 Cu at 2.97 Å [distorted cuboctahedron]", "Cu2": "8 Cu (4 at 2.47 and 4 at 2.97 Å) and 5 Au (4 at 2.65 and 1 at 2.90 Å)", "Au1": "5 Cu (4 at 2.65 and 1 at 2.90 Å) and 8 Au (4 at 2.93 and 4 at 2.97 Å)", "Au2": "4 Cu at 2.66 Å and 8 Au (4 at 2.93 and 4 at 2.97 Å)"}, "lowest_mixture_of_other_formulas": [{"formula": "Cu2Au3", "space_group": "I4/mmm", "share_of_atoms": 0.714, "formation_energy_eV_per_atom": -0.05, "structure_is_from": "Alexandria"}, {"formula": "CuAu", "space_group": "P4/mmm", "share_of_atoms": 0.286, "formation_energy_eV_per_atom": -0.055, "structure_is_from": "the Materials Project"}], "energy_above_that_mixture_meV_per_atom": 22}, "structure": {"cell": {"a": 2.972, "c": 23.704}, "sites": [["Cu", "2a", 0, 0, 0], ["Cu", "4e", 0, 0, 0.2773], ["Au", "4e", 0, 0, 0.1548], ["Au", "4e", 0, 0, 0.4314]], "relaxed_in": "r²SCAN", "before_relaxation": {"source": "a calculated one from the Alexandria database", "space_group": "I4/mmm", "cell": {"a": 3.057, "c": 23.252}, "sites": [["Cu", "2a", 0, 0, 0], ["Cu", "4e", 0, 0, 0.2777], ["Au", "4e", 0, 0, 0.1541], ["Au", "4e", 0, 0, 0.4315]]}}, "notes_on_the_results": {"notes": ["DFT reaches this structure both by itself and after a learned potential has taken the relaxation's first steps. No distortion of lower symmetry was looked for, except any that an order of spins or orbitals brings, so the crystal may be unstable against one.", "The relaxed crystal is itself among the listed phases, one from Alexandria.", "No lower state came from starting with parallel spins."]}, "run_times": {"relaxation_and_ground_state": ["The learned potential PET-MAD, first guess at the structure, which DFT may not use (7 atoms): 13 s on 4 vCPUs (AMD EPYC).", "r²SCAN single point, 6 runs (7 atoms): from 3 s (288 k-points, light settings) to 15 s (81 k-points, spin-polarised) on 4 vCPUs, summing to 47 s.", "r²SCAN relaxation, 4 runs (7 atoms): from 19 s (324 k-points, 8 steps) to 35 s (243 k-points, 5 steps) on 4 vCPUs, summing to 1.8 min.", "r²SCAN single point with band energies (7 atoms, 400 k-points, bands at 198 k-points): 16 s on 4 vCPUs (Intel Xeon 6975P-C).", "r²SCAN single point with density of states (7 atoms, 200 k-points, 1,600-point k-mesh for the density of states): 10 s on 4 vCPUs (Intel Xeon 6975P-C).", "r²SCAN+SOC single point with density of states (7 atoms, 200 k-points, 1,600-point k-mesh for the density of states): 83 s on 4 vCPUs (Intel Xeon).", "Together these used 18 vCPU-minutes."]}}